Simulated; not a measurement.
{"film": "amorphous In–Ga–Zn oxide (In:Ga:Zn = 1:1:4)", "defect": "one H in an oxygen vacancy", "method": "Plane-wave PAW DFT in VASP 6.6.1, with the potentials In_d, Ga_d_GW, Zn, O and H, at 450 eV, in a periodic amorphous cell of about 72 metal atoms, made self-consistent at the one k-point (¼, ¼, ¼). Each run begins with a rough one in PBEsol, which in a charged cell gives a BRMIX warning, as it starts from neutral atoms. Every run is a single point at a structure that r²SCAN relaxed in our DFT code, in a cell that a learned potential had quenched. A defect's structure is a minimum from a search about one site. It needn't be the lowest there, nor its charge the stable one. The cell has one defect for about 100 O, and a uniform background cancels any charge. Its O are matched to the perfect film's by the least movement, which also names any vacant site, and a distance from the defect is from the nearest of that site and its H. r²SCAN and LAK are meta-GGAs, and HSE06 is a screened hybrid. A hyperfine coupling, as ESR or ENDOR sees it, is between the cell's one unpaired electron and a nucleus, with the atoms at rest, scalar relativity and no spin–orbit coupling. It has an isotropic (Fermi contact) part and a dipolar one, and its principal values include both. The core's polarisation is included for O, and left out for the metals. The nuclear g-factors are 5.586 for ¹H, −0.758 for ¹⁷O, 1.231 for ¹¹⁵In, 1.344 for ⁶⁹Ga and 0.350 for ⁶⁷Zn, from PySCF's table. An atom's spin is that within its own sphere, so the atoms' spins add up to less than one, and H's small sphere holds only about 37% of a neutral H atom's. The spread is the share of the atoms over which the spin lies, by the participation ratio of their spins' sizes. The pattern's standard deviation is that in field of all the ESR lines together, resolved splittings included, from the couplings of all the cell's In, Ga and H, taken as those isotopes, over all directions, at a g of 2 and in a much greater field. It isn't one line's width, and where one nucleus gives most of it, ESR may see separate lines. In, Ga and Zn count as bonded to O within 2.65, 2.35 and 2.5 Å, and to H within 2.45, 2.2 and 2.25, and H to O within 1.3.", "film's_making": "The film is modelled by 6 cubic, periodic and stoichiometric cells of 156 atoms, with no surface and no hydrogen of their own. A learned potential cooled each from a melt, at 10 K/ps from 1,900 to 700 K, at no pressure. 2 more of this film's cells were dropped for beginning to crystallise. r²SCAN relaxed the cells to zero pressure, though a cube keeps a shear stress of about 1 GPa, and aged them: it put a vacancy (neutral, and +2) or a proton at each O, or a hydride beside each metal atom, relaxed, undid that and relaxed again, and kept any form that was over 0.04 eV lower with no O–O or metal–metal bond. A wider search can still find lower ones. A sputtered or ALD film isn't made so, and its structure may differ.", "known_errors": "Such a form is almost never the stable one, and many sites have none. Of about 2,100, 99% lay over the mean of the two neighbouring charges in HSE06, and a neutral H atom by 1.7 to 3.2 eV. In eight small radicals in r²SCAN, each element's largest principal values were on average within 3% of those of PySCF with all electrons. In another, whose spin lies in a p orbital of O, r²SCAN's isotropic part there was 50% too large, and HSE06's 4%. At a Zn with spin in its d shell, the core's term that is left out can exceed the isotropic coupling. In six defects' cells in r²SCAN, four k-points moved the largest isotropic coupling by at most 3%, though in three the gap closed, so a larger cell, which wasn't tried, might not hold the electron so. LAK's and HSE06's values are at r²SCAN's structure, and would differ at their own. No second code has repeated a film.", "lab_check": "Against the largest principal values at ten nuclei, of interstitial Zn in ZnSe, H in CaF₂, muonium in MgO and the radicals ZnH, GaO and InO, HSE06's median miss was 5%, with eight within 30%, which passes our bars of 15% and three quarters. r²SCAN's was 5%, and LAK's 6%. But the only Ga and In among them, in GaO and InO, were 46 and 68% too small in HSE06, 30 and 44% in r²SCAN, and 10 and 12% in LAK. We found no measured coupling of a vacancy, or in a film.", "series": "Hyperfine couplings: single H atoms in oxygen vacancies in amorphous In–Ga–Zn oxide (In:Ga:Zn = 1:1:4)", "cell": {"name": "cell 6, site 94, from a later search", "atoms_with_no_defect": "In12 Ga12 Zn48 O84", "side_Å": 12.51, "film's_density_g/cm³": 5.7}, "charge": "0", "hydrogen_is": "H on metal", "metals_about_the_vacant_site_in_the_perfect_film": "Ga2Zn2", "atoms_within_4_Å_of_the_defect_or_described_below,_by_their_numbers_in_this_cell,_xyz_in_Å": "the vacant site: -0.03 0.23 -0.33; H 155: 0.00 0.00 0.00; Ga 17: 1.61 -0.47 0.02; Zn 58: -0.23 1.17 1.22; Zn 57: -1.15 -1.86 0.29; O 96: 0.52 -0.10 -2.50; O 148: 1.68 1.53 0.71; O 141: 0.80 -2.27 -0.08; O 137: -1.89 -0.43 1.51; Ga 19: -0.51 1.40 -2.60; O 145: -2.08 1.34 -1.65; O 95: -1.81 -1.72 -1.56; O 153: -1.43 2.61 0.94; O 119: 2.33 -0.99 1.76; O 102: 3.00 -0.28 -1.23; Zn 37: 1.66 2.99 -0.63; O 103: 0.32 0.85 3.20; Zn 65: -0.62 -1.54 -3.12; O 118: 0.72 2.80 -2.38; Zn 50: -3.19 -0.35 -1.49; Zn 36: -1.43 0.01 3.41; Zn 25: 2.31 -0.01 -3.23; Ga 15: 1.84 -0.22 3.40; Zn 32: 1.55 -3.34 1.50; Zn 56: -0.43 0.80 -5.18; In 2: -0.44 2.75 4.23; Zn 52: 2.52 -0.22 -6.09", "about_this_form": ["In r²SCAN this form's highest filled level lies over the conduction edge or within 0.3 eV of it, so in a larger cell the band may take its electrons."], "electrons": "one more than O²⁻, OH⁻, H⁻ and H₂ need", "spin's_spread": {"r²SCAN": 0.05, "LAK": 0.049, "HSE06": 0.042}, "atom_with_the_most_spin_in_its_sphere": {"r²SCAN": "Ga 19", "LAK": "Ga 19", "HSE06": "Ga 19"}, "nuclei,_which_are_any_H_and_the_atoms_with_the_most_spin_or_contact_density": [{"nucleus": "¹H of atom 155", "neighbours_(and_how_many_O_each_metal_has)": "Ga at 1.68 Å (4 O), Zn at 1.71 Å (4 O), Zn at 2.20 Å (4 O); nearest O at 2.38 and 2.41 Å", "spin_in_s,_p_and_d": {"r²SCAN": "0.003 0.000 0.000", "LAK": "0.002 0.000 0.000", "HSE06": "0.002 0.000 0.000"}, "isotropic_coupling_MHz": {"r²SCAN": 10.0, "LAK": 7.9, "HSE06": 6.6}, "principal_values_MHz": {"r²SCAN": [8.8, 9.3, 11.8], "LAK": [6.7, 7.2, 9.8], "HSE06": [5.4, 5.9, 8.6]}}, {"nucleus": "⁶⁹Ga of atom 19", "neighbours": "O at 1.82, 1.84 and 1.88 Å; nearest metal Zn at 2.64 Å", "from_the_defect_Å": 2.6, "in_the_perfect_film": "O at 1.84, 1.84, 1.84 and 1.88 Å; nearest metal Zn at 3.05 Å", "moved_from_there_Å": 0.77, "spin_in_s,_p_and_d": {"r²SCAN": "0.074 0.087 0.015", "LAK": "0.078 0.091 0.014", "HSE06": "0.080 0.096 0.018"}, "isotropic_coupling_MHz": {"r²SCAN": 1424, "LAK": 1503, "HSE06": 1528}, "principal_values_MHz": {"r²SCAN": [1360, 1364, 1549], "LAK": [1434, 1436, 1640], "HSE06": [1458, 1462, 1665]}}, {"nucleus": "¹⁷O of atom 96", "neighbours_(and_how_many_O_each_metal_has)": "Ga at 1.82 Å (3 O), Zn at 1.93 Å (5 O), Zn at 1.94 Å (4 O)", "from_the_defect_Å": 2.26, "in_the_perfect_film": "Ga at 1.84 Å (4 O), Zn at 1.97 Å (4 O), Zn at 1.97 Å (4 O), Zn at 2.09 Å (4 O)", "moved_from_there_Å": 0.79, "spin_in_s,_p_and_d": {"r²SCAN": "0.004 0.082 0.000", "LAK": "0.004 0.080 0.000", "HSE06": "0.004 0.082 0.000"}, "isotropic_coupling_MHz": {"r²SCAN": -33.0, "LAK": -37.2, "HSE06": -32.9}, "principal_values_MHz": {"r²SCAN": [-16.3, -16.5, -66.2], "LAK": [-21.8, -22.0, -67.9], "HSE06": [-15.9, -16.2, -66.6]}}, {"nucleus": "⁶⁷Zn of atom 56", "neighbours": "O at 1.87, 1.92 and 2.00 Å; nearest metal Ga at 2.64 Å", "from_the_defect_Å": 4.89, "in_the_perfect_film": "O at 1.90, 1.95, 2.04 and 2.09 Å; nearest metal Zn at 2.98 Å", "moved_from_there_Å": 0.2, "spin_in_s,_p_and_d": {"r²SCAN": "0.023 0.037 0.022", "LAK": "0.023 0.039 0.021", "HSE06": "0.027 0.041 0.020"}, "isotropic_coupling_MHz": {"r²SCAN": 102, "LAK": 96, "HSE06": 113}, "principal_values_MHz": {"r²SCAN": [92, 93, 120], "LAK": [85, 86, 116], "HSE06": [103, 104, 133]}}, {"nucleus": "¹⁷O of atom 145", "neighbours_(and_how_many_O_each_metal_has)": "Ga at 1.84 Å (3 O), Ga at 1.86 Å (4 O), Zn at 2.02 Å (4 O)", "from_the_defect_Å": 2.68, "in_the_perfect_film": "Ga at 1.84 Å (4 O), Ga at 1.85 Å (4 O), Zn at 2.03 Å (4 O)", "moved_from_there_Å": 0.25, "spin_in_s,_p_and_d": {"r²SCAN": "0.006 0.062 0.000", "LAK": "0.006 0.068 0.000", "HSE06": "0.007 0.060 0.000"}, "isotropic_coupling_MHz": {"r²SCAN": -56.4, "LAK": -58.1, "HSE06": -55.3}, "principal_values_MHz": {"r²SCAN": [-43.5, -43.8, -82.0], "LAK": [-45.0, -45.4, -83.9], "HSE06": [-42.2, -42.7, -80.8]}}, {"nucleus": "⁶⁷Zn of atom 52", "neighbours": "O at 1.91, 1.92, 2.06 and 2.06 Å; nearest metal Ga at 2.86 Å", "from_the_defect_Å": 6.32, "in_the_perfect_film": "O at 1.89, 1.92, 2.04 and 2.07 Å; nearest metal Ga at 2.84 Å", "moved_from_there_Å": 0.09, "spin_in_s,_p_and_d": {"r²SCAN": "0.003 0.002 0.000", "LAK": "0.003 0.002 0.000", "HSE06": "0.003 0.002 0.000"}, "isotropic_coupling_MHz": {"r²SCAN": 16.1, "LAK": 14.5, "HSE06": 13.8}, "principal_values_MHz": {"r²SCAN": [15.5, 15.7, 16.9], "LAK": [14.0, 14.2, 15.4], "HSE06": [13.3, 13.4, 14.7]}}, {"nucleus": "¹¹⁵In of atom 2", "neighbours": "O at 2.06, 2.11, 2.13, 2.25, 2.29 and 2.62 Å; nearest metal Ga at 2.92 Å", "from_the_defect_Å": 5.06, "in_the_perfect_film": "O at 2.10, 2.11, 2.16, 2.20, 2.40 and 2.48 Å; nearest metal Ga at 2.86 Å", "moved_from_there_Å": 0.18, "spin_in_s,_p_and_d": {"r²SCAN": "0.003 0.001 0.000", "LAK": "0.003 0.001 0.000", "HSE06": "0.003 0.001 0.000"}, "isotropic_coupling_MHz": {"r²SCAN": 89.1, "LAK": 73.4, "HSE06": 72.2}, "principal_values_MHz": {"r²SCAN": [87.7, 87.8, 91.9], "LAK": [71.7, 71.8, 76.5], "HSE06": [70.7, 70.7, 75.1]}}], "ESR_pattern's_standard_deviation_mT": {"whole": {"r²SCAN": 58.1, "LAK": 60.8, "HSE06": 61.7}, "without_the_nucleus_that_adds_most": {"r²SCAN": 11.4, "LAK": 8.7, "HSE06": 8.4}}, "run_times": ["r²SCAN single point with spin, and hyperfine couplings, in VASP (156 atoms): 1,617 s on 16 vCPUs (AMD EPYC).", "LAK single point with spin, and hyperfine couplings, in VASP (156 atoms): 2,524 s on 16 vCPUs (Intel Xeon).", "HSE06 single point with spin, and hyperfine couplings, in VASP (156 atoms): 3,704 s on 32 vCPUs (AMD EPYC)."]}